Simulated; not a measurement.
{"film": "hydrogenated amorphous silicon carbonitride (SiCN:H) with 21% H", "guest": "Ni", "charge": "+1", "method": "Plane-wave PAW DFT in our DFT code, at Γ, in fixed periodic cells with one added atom of the guest. Many starts were proposed by a learned potential, and r²SCAN found every structure here, with a cutoff of 330 eV, coarse grids and a held total spin. Energies are single points at those structures, with a free spin and the program's search for lower electronic states, in r²SCAN, r²SCAN+rVV10 and PBEsol at 570 eV, and in HSE06 and DD-PBE0 at 510 eV. (The cutoffs are smooth, and the program's warnings quote their upper ends, 10% higher.) Another method may prefer another site, spin or path than r²SCAN's. DD-PBE0 is PBE0 with 1/ε∞ of exact exchange, here 0.23. A full shell with a wide gap was tested for a magnetic state only in r²SCAN. There is no spin–orbit coupling, and no thermal or zero-point term. A cell's highest filled and lowest empty Kohn–Sham levels are given where they lie at the guest, shifted for its images, which can put them outside the gap.", "cells": "The film is modelled by 5 periodic cells, with no surface, which were chosen from 12 for a low energy and a wide gap. Each was built from chosen groups, with no dangling bond, by Wooten, Winer and Weaire's bond switching on our own rough springs, at a chosen 2.35 g/cm³, so its chemistry is assumed, and a deposited film has more defects. The learned potential PET-MAD-S 1.6 then relaxed each, with or without a brief anneal, and kept whichever of 60 or more local disturbances lowered it, and r²SCAN+rVV10 relaxed it to zero stress. This record uses 2 of them. Once relaxed, the first has one twofold N.", "check_against_measurements": "This film and charge haven't been checked. In the method's main check, which it missed, singly charged ions' barriers in SiO₂ and As₂Se₃ were about a quarter too low. Six looser comparisons were from 56% too low to 31% too high, and four disputed or doubtful measurements were missed by factors of 2 to 9.", "known_errors": "Cells' barriers scatter by a median 21% of their mean. A missed chain leaves a barrier too high, and a missed site too low. Searched twice as hard from another seed, 11 barriers under 2.8 eV moved by a mean of 7% (37% at worst). Higher ones are usually too high: 11 moved by a mean of 12% (39% at worst), mostly downwards. The RPA, at r²SCAN's structures, differed from 113 full shells' barriers by a mean of 4%, and VASP's r²SCAN from 14 barriers by 1%. In cells four times as large, 9 barriers at charge +1 moved by a mean of 1.4%, and 3 other saddles weren't found again. Real films have rarer and deeper traps, and other defects, than a few small cells do.", "film_alone": {"atoms_in_a_cell": {"Si": 46, "N": 32, "C": 26, "H": 28}, "density_g_per_cm3": 2.51, "r²SCAN_permittivity_at_Γ_as_a_median_of_three_cells": {"static": 7.48, "optical": 4.29}, "gap_at_Γ_eV": {"r²SCAN": 3.16, "r²SCAN+rVV10": 3.14, "PBEsol": 2.68, "HSE06": 3.91, "DD-PBE0": 4.5}, "flaws_summed_over_these_cells": {"N with 2 bonds": 1, "C with 5 bonds": 1, "Si with 5 bonds": 1, "N with 4 bonds": 1}}, "definitions": "A cell's barrier is the highest top on the lowest chain of hops found that takes the guest from its lowest site to a site at least 10 Å away, and counts from the lowest site. The search, in r²SCAN, pulled the guest from the low sites in many directions, ran elastic bands between some of them, converged the saddles that mattered, and relaxed to both sides of each. The other methods were run only at the first site and r²SCAN's one or two highest tops, so they can miss their own highest. It's that atom's own barrier, with no field and no other defect. The charge is the whole cell's, and the barrier has no correction for its images. The film's strain energy is that of its atoms as they stand, with the guest taken away, over the untouched film. Its lasting change compares the last site with the first, each emptied and relaxed. Two of the film's atoms count as bonded up to 0.33 Å over their covalent radii's sum, unless both are Si, Ge, B or P and they share two or more N, O or C neighbours. A bond is listed as broken or made only if their distance also changes by over 0.5 Å, and a metal's contacts with metals, Si or Ge aren't listed.", "this_charge's_mean_energy_over_the_stablest_at_mid-gap_eV": {"HSE06": 0.47}, "methods_spread_percent_of_r²SCAN's": 15, "methods_agree_on_the_cells'_order": false, "rates": {"about": "log₁₀ of the rate a second of such a move, from each method's mean barrier, with an assumed prefactor of 10¹³ a second, no field, and the film and the charge unchanged. An error of 0.2 eV is 1.5 powers of ten at 400 °C.", "100 °C": {"r²SCAN": -14.8, "r²SCAN+rVV10": -14.7, "PBEsol": -14.6, "HSE06": -10.6, "DD-PBE0": -10.9, "r²SCAN's_slowest_and_fastest_cells": [-17.3, -12.3]}, "400 °C": {"r²SCAN": -2.4, "r²SCAN+rVV10": -2.3, "PBEsol": -2.3, "HSE06": -0.1, "DD-PBE0": -0.3, "r²SCAN's_slowest_and_fastest_cells": [-3.8, -1.0]}}, "by_cell": {"cell 1": {"search": "287 pulls and 15 bands met 122 sites and 28 converged saddles, in 10,499 force calls, of which the last 4,147 gained little or nothing.", "r²SCAN": {"lowest_site": {"film's_bonds_changed": {"broken": {"Si–H": 1, "Si–C": 1, "Si–N": 1}, "made": {"Si–N": 2, "Si–H": 1}}, "neighbours_Å": "H 1.50, N 2.00, C 2.02, Si 2.24", "guest's_Bader_charge_e": 0.23, "cell's_moment_μB": 1.0, "guest's_Hirshfeld_moment_μB": 0.7, "highest_filled_level": {"over_the_film's_valence_edge_eV": -0.35, "share_on_the_guest": 0.33}, "lowest_empty_level": {"over_the_film's_valence_edge_eV": 1.19, "share_on_the_guest": 0.57}, "film's_strain_energy_eV": 0.51, "atoms_within_3.6_Å_of_the_guest_xyz": "H 0.22 1.48 -0.11; N -1.97 0.17 -0.32; C 1.34 -0.88 1.22; Si 2.14 0.36 -0.56; Si 0.12 1.57 -1.83; H -2.32 0.85 0.35; Si -0.04 -1.82 1.91; N -1.08 -2.35 0.67; Si -2.48 -1.46 0.25; N -0.97 0.52 -2.70; N -1.11 -0.77 2.77; Si 2.27 -2.26 0.44; C 1.96 1.36 -2.18; H 2.21 2.23 0.95; N 3.03 -1.14 -0.62; H 1.81 -1.03 -2.58; C 2.91 1.46 0.66; Si -2.68 0.73 -1.89; Si 2.81 0.10 1.90; H -2.56 1.32 2.00; N 1.26 -3.31 -0.59"}, "highest_top": {"distance_from_the_lowest_site_Å": 5.4, "film's_bonds_changed_since_then": "none", "neighbours_Å": "H 1.85, H 1.91, N 2.00, Si 2.28, N 2.44", "guest's_Bader_charge_e": 0.59, "cell's_moment_μB": 1.0, "guest's_Hirshfeld_moment_μB": 0.93, "highest_filled_level": {"over_the_film's_valence_edge_eV": -0.56, "share_on_the_guest": 0.52}, "lowest_empty_level": {"over_the_film's_valence_edge_eV": 0.73, "share_on_the_guest": 0.8}, "film's_strain_energy_eV": -0.51, "atoms_within_3.6_Å_of_the_guest_xyz": "H -0.97 -1.58 0.00; H 1.53 0.10 -1.13; N -0.10 1.33 1.49; Si -1.07 2.01 -0.12; C 1.74 -0.98 -1.10; H 2.03 -1.26 -0.08; N -2.03 0.82 -1.07; C -0.98 -2.41 -0.74; H 0.30 1.03 -2.54; Si 0.60 -2.33 -1.79; Si -1.27 0.85 2.72; N 2.11 2.18 -1.02; Si 0.79 2.38 -2.18; N -0.31 3.12 -1.16; H -0.88 -3.27 -0.08; C -2.88 0.59 1.89"}, "hops": [{"top_eV": 1.72, "neighbours_at_the_top_Å": "H 1.89, H 2.05, C 2.09, Si 2.12, N 2.19, N 2.30, Si 2.41", "next_site_eV": 1.24, "neighbours_there_Å": "H 1.54, N 1.95, N 2.07, H 2.10, C 2.18, Si 2.19", "guest_moves_Å": 3.2, "film's_largest_move_Å": 1.7, "lesser_sites_passed": 1}, {"top_eV": 1.73, "neighbours_at_the_top_Å": "H 1.59, N 1.94, Si 2.42, Si 2.66, Si 2.85", "next_site_eV": 1.28, "neighbours_there_Å": "H 1.68, H 1.86, H 1.94, N 1.98, Si 2.45, Si 2.56", "guest_moves_Å": 2.8, "film's_largest_move_Å": 0.5, "lesser_sites_passed": 3}, {"neighbours_at_the_top_Å": "H 1.85, H 1.91, N 2.00, Si 2.28, N 2.44", "next_site_eV": 0.24, "neighbours_there_Å": "N 1.78, H 1.94, N 2.01, Si 2.38", "guest_moves_Å": 2.1, "film's_largest_move_Å": 0.7, "lesser_sites_passed": 1}, {"top_eV": 1.66, "neighbours_at_the_top_Å": "N 2.03, N 2.08, Si 2.37, N 2.40", "next_site_eV": 1.17, "neighbours_there_Å": "N 1.95, N 1.99, N 2.39", "guest_moves_Å": 3.0, "film's_largest_move_Å": 1.3, "lesser_sites_passed": 1}, {"top_eV": 1.63, "neighbours_at_the_top_Å": "N 2.08, N 2.22, N 2.26", "next_site_eV": 1.33, "neighbours_there_Å": "N 1.99, N 2.02, N 2.10, N 2.39", "guest_moves_Å": 2.4, "film's_largest_move_Å": 1.4, "lesser_sites_passed": 1}], "film's_bonds_changed_at_the_end": "none", "lasting_change_in_the_film_eV": -0.22}}, "cell 2": {"search": "3 paths that a learned potential proposed, 161 pulls (6 of them drawing together atoms of the film that had lost a bond) and 7 bands met 89 sites and 21 converged saddles, in 7,150 force calls, of which the last 3,557 gained little or nothing.", "r²SCAN": {"lowest_site": {"film's_bonds_changed": {"broken": {"Si–N": 2, "Si–C": 1}}, "neighbours_Å": "N 2.02, H 2.02, N 2.06, C 2.25, Si 2.27, Si 2.49", "guest's_Bader_charge_e": 0.41, "cell's_moment_μB": 1.0, "guest's_Hirshfeld_moment_μB": 0.84, "highest_filled_level": {"over_the_film's_valence_edge_eV": -0.38, "share_on_the_guest": 0.22}, "lowest_empty_level": {"over_the_film's_valence_edge_eV": 0.98, "share_on_the_guest": 0.22}, "film's_strain_energy_eV": 1.7, "atoms_within_3.6_Å_of_the_guest_xyz": "N -1.05 -0.26 -1.70; H -0.52 1.88 -0.53; N 0.26 -2.05 0.01; C 1.75 -0.15 1.41; Si -0.99 -0.44 1.99; Si 2.46 0.38 -0.15; Si -0.75 1.40 -1.96; Si 1.13 -1.92 1.57; N 2.38 -0.87 -1.30; N -2.30 -1.40 1.18; Si -1.47 -2.61 0.17; N 0.95 1.34 -2.57; Si 1.46 -2.39 -1.24; Si 1.60 -0.34 -2.78; H -1.81 2.33 1.33; Si -1.11 -1.78 -2.55; H -2.88 1.71 0.08; C -0.10 -1.80 2.85; H 0.43 1.50 3.01"}, "highest_top": {"distance_from_the_lowest_site_Å": 9.8, "film's_bonds_changed_since_then": {"broken": {"Si–C": 1}, "made": {"Si–N": 2, "Si–C": 1}}, "neighbours_Å": "C 1.89, C 1.96, H 2.09, Si 2.25, Si 2.38, N 2.52", "guest's_Bader_charge_e": 0.33, "cell's_moment_μB": 1.0, "guest's_Hirshfeld_moment_μB": 0.77, "lowest_empty_level": {"over_the_film's_valence_edge_eV": 0.19, "share_on_the_guest": 0.66}, "film's_strain_energy_eV": 1.58, "atoms_within_3.6_Å_of_the_guest_xyz": "C 1.49 1.12 -0.30; C -1.81 -0.75 0.03; H 0.39 -0.93 -1.83; Si -0.62 -1.88 1.08; Si 1.32 0.23 -1.97; Si 1.14 0.39 2.05; N -1.29 2.05 -0.70; Si -2.33 0.68 -1.00; Si 0.36 2.57 -0.50; N 0.41 -1.21 2.32; N 0.09 -2.69 -0.27; H -2.51 -0.62 0.85; H -0.57 -2.49 -1.02; H -2.21 -1.60 -0.55; N 0.44 1.30 -3.01; H -0.57 1.77 2.91; H 1.92 -2.64 1.21; Si 3.16 1.47 0.43; N 2.86 0.60 2.02"}, "hops": [{"top_eV": 2.15, "neighbours_at_the_top_Å": "H 1.64, N 1.87", "next_site_eV": 0.74, "neighbours_there_Å": "H 1.69, C 2.01, N 2.05, N 2.36, Si 2.37", "guest_moves_Å": 5.0, "film's_largest_move_Å": 1.0, "lesser_sites_passed": 3}, {"top_eV": 1.73, "neighbours_at_the_top_Å": "H 1.49, H 1.68, N 2.02", "next_site_eV": 1.53, "neighbours_there_Å": "H 1.59, H 1.82, H 1.90, N 2.03, N 2.21", "guest_moves_Å": 2.8, "film's_largest_move_Å": 0.9, "lesser_sites_passed": 3}, {"top_eV": 1.9, "neighbours_at_the_top_Å": "H 1.86, H 1.89, H 2.05, N 2.06, N 2.24, N 2.42, Si 2.51", "next_site_eV": 1.5, "neighbours_there_Å": "H 1.71, N 1.97, N 2.05, H 2.06", "guest_moves_Å": 1.8, "film's_largest_move_Å": 0.4}, {"top_eV": 2.06, "neighbours_at_the_top_Å": "N 1.95, H 2.01, H 2.05, N 2.46, Si 2.46", "next_site_eV": 1.89, "neighbours_there_Å": "N 2.05, H 2.06, C 2.13, C 2.16, Si 2.36, Si 2.40, Si 2.90", "guest_moves_Å": 1.3, "film's_largest_move_Å": 0.4}, {"top_eV": 2.23, "neighbours_at_the_top_Å": "N 2.06, C 2.06, C 2.34, Si 2.36, Si 2.45, Si 2.53", "next_site_eV": 2.07, "guest_moves_Å": 1.7, "film's_largest_move_Å": 1.5}, {"top_eV": 2.24, "neighbours_at_the_top_Å": "C 1.89, C 1.96, H 2.09, Si 2.25, Si 2.38, N 2.52", "next_site_eV": 1.72, "neighbours_there_Å": "H 1.57, N 1.98, C 2.04, C 2.18, Si 2.22", "guest_moves_Å": 1.6, "film's_largest_move_Å": 1.1}], "film's_bonds_changed_at_the_end": {"made": {"Si–N": 2, "Si–C": 1}}, "lasting_change_in_the_film_eV": -0.58}}}, "doubts": ["Some of these results are doubtful; see the notes after them."], "notes_on_the_results": {"doubts": ["At the lowest site in cell 1, the guest binds to or undoes a flaw of the cell's own (C with 5 bonds, N with 2 bonds), which may hold some of the charge, and may be rarer in a real film.", "At the lowest site in cell 2, the guest binds to or undoes a flaw of the cell's own (N with 4 bonds, Si with 5 bonds), which may hold some of the charge, and may be rarer in a real film."]}, "run_times": ["further relaxations at one charge, in r²SCAN at the searches' cutoff, in our DFT code, 2 runs (133 atoms): 124 to 136 s each on one H100.", "a stretch of the search for hops, in r²SCAN at the searches' cutoff, in our DFT code, 3 runs (133 atoms): 854 to 2,503 s each on one H100.", "bands that could complete a lower chain, in r²SCAN at the searches' cutoff, in our DFT code (133 atoms): 169 s on one H100.", "relaxations of the film with the guest taken out, in r²SCAN at the searches' cutoff, in our DFT code, 3 runs (132 atoms): 220 to 298 s each on 4 vCPUs (AMD EPYC 9755).", "single points in r²SCAN, with the search for lower states, in our DFT code, 9 runs (132 to 133 atoms): 73 to 457 s each on 8 vCPUs (AMD EPYC 9755).", "single points in r²SCAN, then r²SCAN+rVV10, then PBEsol, with the search for lower states, in our DFT code, 6 runs (133 atoms): 170 to 296 s each on 8 vCPUs (AMD EPYC 9755).", "single points in HSE06, then DD-PBE0, with the search for lower states, in our DFT code, 6 runs (133 atoms): 26 to 38 s each on one H100.", "searches for saddles and their ends with a learned potential, and not DFT, 2 runs (133 atoms): 370 to 402 s each on one shared H100.", "saddles from proposed paths, in r²SCAN at the searches' cutoff, in our DFT code (133 atoms): 158 s on one H100."]}